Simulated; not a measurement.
{"formula": "Y5Sn4", "space_group": "P6_3/mcm", "property": "optical response and colour of a metal", "method": {"name": "r²SCAN", "program": "dft", "known_error": "In our tests on 21 metals, its reflectance near 633 nm missed the measured one by 4 percentage points in the median, but by 19 to 28 in copper, TiN and AuAl₂, and in an earlier test by 38 in VN."}, "notes": ["The spectrum is that of independent particles, without local fields or spin–orbit coupling. The free electrons' damping isn't calculated, but taken as 0.1 eV. The transitions between bands are smeared by 0.1 eV, and their lifetimes, which would smooth peaks and dips, are left out.", "A reflectance is a flat surface's at normal incidence, and the colour is that of its mirror reflection in daylight. They and ε are means over polarisations. The film is free-standing and has that mean ε, and the sunlight is AM1.5G. The sphere is far smaller than the wavelength, and a value for a range is a mean over photon energy. The dip is the lowest clear local minimum from 390 to 750 nm, and its place is only rough.", "The lowest plasmon is taken as the first energy at which ε₁ rises through zero with an ε₂ under 2, or under 5 if that zero is sharp. The strongest peak of energy loss can lie far higher. Over 8 eV ε₁ often grazes zero, so the plasmon can be many eV wide, and another zero could have counted. Its energy hasn't been tested against measurement."], "caution": "The crystal's structure or ground state is in some doubt; see the notes after the results.", "structure": {"cell": {"a": 9.331, "c": 6.596}, "sites": [["Y", "4d", "1/3", "2/3", 0], ["Y", "6g", 0.2679, 0, 0.25], ["Sn", "2b", 0, 0, 0], ["Sn", "6g", 0.6103, 0, 0.25]], "relaxed_in": "r²SCAN", "starting_structure": "a calculated one from the Open Quantum Materials Database"}, "values": {"unscreened_plasma_energy_of_free_electrons_eV": 1.92, "least_unscreened_plasma_energy_over_polarisations_eV": 1.49, "polarisation_of_plasmon_and_onset": "along c", "lowest_plasmon_eV": 13.67, "interband_onset_eV": null, "reflectance_percent": {"450 nm": 45, "550 nm": 48, "633 nm": 52, "650 nm": 53}, "permittivity_at_633_nm": {"ε1": 1.8, "ε2": 20}, "dip_in_reflectance": {"wavelength_nm": 420, "reflectance_percent": 40}, "interband_ε2": {"0.5 eV": 57, "0.75 eV": 44, "1 eV": 20, "1.25 eV": 15, "1.5 eV": 14, "2 eV": 18, "3 eV": 11, "5 eV": 10}, "colour_CIELAB": {"L*": 75, "a*": 2, "b*": 4, "C*": 4}, "sunlight_absorbed_by_an_opaque_piece_percent": 50, "daylight_through_a_10_nm_film_percent": 28, "width_of_hyperbolic_range_eV": 0.0, "absorption_of_a_small_sphere_in_water_um2_per_um3": {"400 to 700 nm": 16, "700 to 1350 nm": 6.3}, "mean_interband_ε2_from_800_to_2500_nm": 27}, "ground_state": {"method": "r²SCAN", "program": "dft", "energy_above_hull_meV_per_atom": 70, "magnetic_order": "none"}, "notes_on_the_results": {"notes": ["The free electrons' plasma energy is 1.92 eV (1.5 across c and 2.6 along c). The plasmon is given for light polarised along c, where the crystal conducts best. That polarisation's ε₁ first rises through zero at 1.05 eV, but with an ε₂ of 20 that is too damped to count as a plasmon. The lowest zero that is sharp, or has little loss, is the plasmon at 13.67 eV.", "Up to 8 eV, the mean ε₂ of the transitions between bands has a local peak of 22 at 1.8 eV. For light polarised along c, the ε₂ of the transitions between bands is already over 1 at 0.3 eV, the lowest energy that is looked at, so no onset is given. A clear window, in which it stays under 1 just above the plasmon, is looked for only where the plasmon lies under 5 eV.", "At 633 nm, by axis, ε is 3.2 + 22i across c and −0.99 + 15i along c. Depending on the polarisation, it reflects 53% across c and 50% along c, a contrast of 3 points.", "The absorption of a small sphere of it in water has no strong, clear peak between 0.5 and 5 eV, but rises to 53 μm² per μm³ by 5 eV. The sphere's plasmon needs ε₁ near −3.5 and a small ε₂.", "From 3.44 eV to 4.74 eV, ε₁ is negative for one polarisation and positive for another, and that is the widest of several such stretches. But to count as hyperbolic it has to be larger in size than ε₂ in both, and no such range is 0.05 eV wide. Within that stretch it comes nearest at 3.76 eV, where ε is 1.8 + 9.8i across c and −2.4 + 11i along c.", "The remaining notes are on the crystal's structure and ground state.", "The crystal lies 70 meV per atom above another structure of this formula, one from the Materials Project in space group Pnma."]}, "run_times": {"this_property": ["r²SCAN single point with independent-particle optics (18 atoms, 175 k-points, 297 bands, k·p interpolation between the k-points): 5.9 min on 4 vCPUs (Intel Xeon)."]}}